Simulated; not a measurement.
{"formula": "TaVCo2Ge2", "space_group": "Pm", "property": "band gap", "method": {"name": "HSE06, without phonons or spin–orbit coupling, but for the values that name the coupling", "program": "dft", "known_error": "In our tests on eight compounds of Cr, Fe, Co or Ni without moments, HSE06's gap was always wider than the measured one, by 0.5 to 2.3 eV, about as much as it lay above plain r²SCAN's."}, "notes": ["The change that spin–orbit coupling makes to the gap is from HSE06 made self-consistent with it.", "Coordinates of k are in the reciprocal axes of the conventional cell.", "The remaining notes are on the crystal's structure and ground state.", "r²SCAN puts the magnetic metals Cr, Fe and Co too low in energy beside many of their compounds, so one that has been made can seem unstable, most of all where that element is among its competing phases."], "structure": {"cell": {"a": 7.879, "b": 3.943, "c": 11.818, "beta": 109.47}, "sites": [["Ta", "1a", 0, 0, 0], ["Ta", "1a", 0.25, 0, 0.4966], ["Ta", "1a", 0.5024, 0, 0.0004], ["Ta", "1b", 0.1234, 0.5, 0.7463], ["V", "1a", 0.7497, 0, 0.4985], ["V", "1b", 0.3766, 0.5, 0.2505], ["V", "1b", 0.6266, 0.5, 0.7484], ["V", "1b", 0.876, 0.5, 0.2501], ["Co", "1a", 0.0541, 0, 0.6186], ["Co", "1a", 0.3166, 0, 0.1291], ["Co", "1a", 0.5678, 0, 0.6241], ["Co", "1a", 0.8154, 0, 0.1305], ["Co", "1b", 0.1867, 0.5, 0.3686], ["Co", "1b", 0.4425, 0.5, 0.871], ["Co", "1b", 0.6867, 0.5, 0.3743], ["Co", "1b", 0.9311, 0.5, 0.8718], ["Ge", "1a", 0.1259, 0, 0.2487], ["Ge", "1a", 0.3794, 0, 0.7466], ["Ge", "1a", 0.6275, 0, 0.2538], ["Ge", "1a", 0.8703, 0, 0.7466], ["Ge", "1b", 0.252, 0.5, 0.0014], ["Ge", "1b", 0.5051, 0.5, 0.4989], ["Ge", "1b", 0.7518, 0.5, 0.002], ["Ge", "1b", 0.9935, 0.5, 0.4936]], "relaxed_in": "r²SCAN", "starting_structure": "a calculated one from the Open Quantum Materials Database"}, "values": {"band_gap_eV": 1.55, "gap_type": "indirect", "valence_top_at": "zone-boundary point k = (0, 0.5, 0)", "conduction_bottom_at": "zone-boundary point k = (0, 0.5, 0.5)", "least_direct_gap_eV": 1.7, "least_direct_gap_at": "zone-boundary point k = (0, 0.5, 0.5)", "band_gap_with_spin_orbit_eV": 1.53, "least_direct_gap_with_spin_orbit_eV": 1.67}, "ground_state": {"method": "r²SCAN", "program": "dft", "energy_above_hull_meV_per_atom": 13, "band_gap_eV": 1.0, "band_gap_with_spin_orbit_eV": 1.0, "magnetic_order": "none"}, "notes_on_the_results": {"notes": ["At their nearest, the two edges' k-points lie 0.28 Å⁻¹ apart."]}, "run_times": {"this_property": ["HSE06 single point with band energies, 2 runs (24 atoms): 56 s (15 k-points, bands at 2 k-points) and 2.8 min (48 k-points, bands at 5 k-points) on 16 vCPUs (Intel Xeon).", "HSE06+SOC single point with band energies (24 atoms, 15 k-points, bands at 2 k-points): 5.5 min on 32 vCPUs (Intel Xeon).", "Together these used 3.9 vCPU-hours."]}}